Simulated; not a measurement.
{"material": "AgNbO₃/KTa₀.₇₅Nb₀.₂₅O₃ on KTaO₃(001)", "family": "junctions of perovskite oxides", "design": {"substrate": "KTaO3", "face": "001", "first": "AgNbO3", "second": "KTa0.75Nb0.25O3"}, "junction": "AgNbO₃/KTa₀.₇₅Nb₀.₂₅O₃ on KTaO₃(001)", "structure": "perovskite", "substrate": "KTaO₃", "face": "(001)", "method": {"program": "dft", "version": "0.2.0 for most permittivities and relaxations of superlattices", "settings": "PAW at 520 eV. Each layer is relaxed in r²SCAN as a strained bulk crystal. Its band edges are those of a dielectric-dependent hybrid, which is PBE0 with its share of exact exchange set once to the inverse of the layer's electronic permittivity in r²SCAN. r²SCAN adds the shifts from a finer k-mesh and from spin–orbit coupling. The potentials at the atoms of an r²SCAN superlattice line up the two layers, whose middles are held while the interfaces relax, and the barriers are the mean of its two interfaces'."}, "check_against_measurements": {"summary": "The barrier for holes was compared with five measured junctions (Schafranek et al., 2011; Treske et al., 2015; Baniecki et al., 2017; Kim et al., 2019; Hoffmann et al., 2026), which are too few for a verdict. Two of the five are photoemission values that their authors think 0.3 and 0.4 eV too small, and two more junctions were left out since laboratories disagree. Its mean error was 0.58 eV in a value, more than the measured values' mean size of 0.34 eV, and 0.43 eV in a change between two junctions, which beats predicting no change (0.73 eV) only through one of the five. Two barriers calculated as 1.1 eV were measured as 0.16 and 0.30 eV, and one calculated as −0.54 eV as 0.15 eV. HSE06, which hadn't been chosen beforehand, did better on the same five, with 0.37 eV in a value and 0.16 eV in a change. The barrier for electrons did worse than predicting no change, with a mean error of 1.2 eV on six junctions, whose values were derived from valence offsets and gaps, or from tunnelling fits that their authors call underestimates (Kim et al., 2017 and 2019; Cho et al., 2021). Alloys and the gaps are unchecked.", "properties": {"barrier for holes": {"bar": "missed, with too few cases, an error in a change of 0.43 eV, against a bar of 0.35 and 0.73 for predicting no change, and an error in a value of 0.58 eV, against a bar of 0.17", "least_change_taken_as_resolved": "0.75 eV"}}, "failed": {"barrier for electrons": "an error in a change of 0.83 eV, against a bar of 0.13 and 0.27 for predicting no change"}}, "warnings": "An alloy is one small ordered cell, the interfaces are undoped, and the atoms don't vibrate. Whether a layer could be grown, or would relax its strain, separate or take another structure, is untested. Each bulk layer keeps a centre of inversion, so a ferroelectric is calculated unpolarised. The superlattice's free planes can polarise. In five junctions with a titanate, barring their moves in the plane changed the r²SCAN line-up by up to 0.05 eV. Relaxed in the DFT code's r²SCAN, eleven alloys' lattice constants lay from 0.1% below to 0.8% above the interpolated ones, so an alloy's strains can be out by that much. Two B cations in equal amounts are in rock-salt order, whose gap may be far from a random alloy's. The layers share an AO plane at one interface and a BO₂ plane at the other, and the barriers are the mean of the two. Those planes leave no charge even where the cations' valences differ, so any electron gas is left out.", "definitions": "The barrier for electrons is the second layer's conduction edge less the first's, and that for holes is the first's valence edge less the second's. Of the four methods, the last is the result, and the only one that the check against measurements speaks of. The substrate only sets the lattice in the plane. Strain is positive under tension, against a lattice that in an alloy is interpolated linearly between calculated ones.", "barriers_from_the_first_layer_into_the_second_eV": {"r²SCAN": {"electrons": 0.297, "holes": 0.475}, "HSE06": {"electrons": 0.321, "holes": 0.401}, "dielectric-dependent hybrid": {"electrons": 0.447, "holes": 0.725}, "that hybrid with spin–orbit coupling": {"electrons": 0.398, "holes": 0.812}}, "calculated_alignment": "straddling (type I)", "layers": [{"material": "AgNbO₃", "is_an_ordered_model_of_an_alloy": false, "strains_along_the_cell_vectors_in_the_plane_percent": [1.58, 1.58], "principal_strains_in_the_plane_percent": [1.58, 1.58], "strain_along_the_growth_percent": -1.03, "mean_bonds_A": {"Nb–O": 2.003}, "mean_B_O_B_angles_degrees": {"in the plane": 164.7, "across the plane": 157.3}, "electronic_permittivity_r2scan": 7.07, "share_of_exact_exchange": 0.141, "orbitals_of_the_edges_r2scan": {"valence": {"O 2p": 0.6, "Ag 4d": 0.4}, "conduction": {"Nb 4d": 0.999}}, "gap_eV": {"r²SCAN": 1.526, "HSE06": 2.5, "dielectric-dependent hybrid": 2.329, "that hybrid with spin–orbit coupling": 2.241}, "structure_before_relaxing_A": {"symbols": ["O", "O", "O", "O", "O", "O", "O", "O", "O", "O", "O", "O", "Nb", "Nb", "Nb", "Nb", "Ag", "Ag", "Ag", "Ag"], "cell": [[5.643, 0.0, 0.0], [0.0, 5.643, 0.0], [0.0, 0.0, 7.782263]], "positions": [[1.269675, 1.551825, -0.194555], [4.091175, 1.269675, 0.194555], [1.551825, 4.373325, -0.194555], [4.373325, 4.091175, 0.194555], [0.282152, 0.0, 1.945566], [2.539348, 2.8215, 1.945566], [1.269675, 1.551825, 4.085687], [4.091175, 1.269675, 3.696576], [1.551825, 4.373325, 4.085687], [4.373325, 4.091175, 3.696576], [-0.282152, 0.0, 5.836697], [3.103652, 2.8215, 5.836697], [0.0, 0.0, 0.0], [2.8215, 2.8215, 0.0], [0.0, 0.0, 3.891131], [2.8215, 2.8215, 3.891131], [2.8215, 0.0, 1.945566], [0.0, 2.8215, 1.945566], [2.8215, 0.0, 5.836697], [0.0, 2.8215, 5.836697]]}, "structure_after_relaxing_A": {"symbols": ["O", "O", "O", "O", "O", "O", "O", "O", "O", "O", "O", "O", "Nb", "Nb", "Nb", "Nb", "Ag", "Ag", "Ag", "Ag"], "cell": [[5.643, 0.0, 0.0], [0.0, 5.643, 0.0], [0.0, 0.0, 7.775241]], "positions": [[1.409818, 1.41184, 7.506907], [4.231318, 1.40966, 0.268333], [1.411682, 4.23334, 7.506907], [4.233182, 4.23116, 0.268333], [0.391017, 0.000421, 1.94381], [2.430483, 2.821921, 1.94381], [1.409818, 1.41184, 4.155954], [4.231318, 1.40966, 3.619287], [1.411682, 4.23334, 4.155954], [4.233182, 4.23116, 3.619287], [5.251983, -0.000421, 5.83143], [3.212517, 2.821079, 5.83143], [0.0, 0.0, 0.0], [2.8215, 2.8215, 0.0], [0.0, 0.0, 3.88762], [2.8215, 2.8215, 3.88762], [2.842979, -0.001712, 1.94381], [-0.021479, 2.819788, 1.94381], [2.800021, 0.001712, 5.83143], [0.021479, 2.823212, 5.83143]]}}, {"material": "KTa₀.₇₅Nb₀.₂₅O₃", "is_an_ordered_model_of_an_alloy": true, "strains_along_the_cell_vectors_in_the_plane_percent": [-0.04, -0.04], "principal_strains_in_the_plane_percent": [-0.04, -0.04], "strain_along_the_growth_percent": 0.01, "mean_bonds_A": {"Ta–O": 1.995, "Nb–O": 1.997}, "mean_B_O_B_angles_degrees": {"in the plane": 180.0, "across the plane": 180.0}, "electronic_permittivity_r2scan": 5.11, "share_of_exact_exchange": 0.196, "orbitals_of_the_edges_r2scan": {"valence": {"O 2p": 1.0}, "conduction": {"Ta 5d": 0.439, "Nb 4d": 0.555}}, "gap_eV": {"r²SCAN": 2.298, "HSE06": 3.222, "dielectric-dependent hybrid": 3.501, "that hybrid with spin–orbit coupling": 3.451}, "structure_before_relaxing_A": {"symbols": ["O", "O", "O", "O", "O", "O", "O", "O", "O", "O", "O", "O", "Ta", "Ta", "Ta", "Nb", "K", "K", "K", "K"], "cell": [[5.643, 0.0, 0.0], [0.0, 5.643, 0.0], [0.0, 0.0, 7.984697]], "positions": [[1.269675, 1.551825, -0.199623], [4.091175, 1.269675, 0.199623], [1.551825, 4.373325, -0.199623], [4.373325, 4.091175, 0.199623], [0.282142, 0.0, 1.996174], [2.539358, 2.8215, 1.996174], [1.269675, 1.551825, 4.191972], [4.091175, 1.269675, 3.792725], [1.551825, 4.373325, 4.191972], [4.373325, 4.091175, 3.792725], [-0.282142, 0.0, 5.988523], [3.103642, 2.8215, 5.988523], [0.0, 0.0, 0.0], [2.8215, 2.8215, 0.0], [0.0, 0.0, 3.992349], [2.8215, 2.8215, 3.992349], [2.8215, 0.0, 1.996174], [0.0, 2.8215, 1.996174], [2.8215, 0.0, 5.988523], [0.0, 2.8215, 5.988523]]}, "structure_after_relaxing_A": {"symbols": ["O", "O", "O", "O", "O", "O", "O", "O", "O", "O", "O", "O", "Ta", "Ta", "Ta", "Nb", "K", "K", "K", "K"], "cell": [[5.643, 0.0, 0.0], [0.0, 5.643, 0.0], [-0.0001, 0.000298, 7.983779]], "positions": [[1.410517, 1.411044, 7.983655], [4.232289, 1.410619, 0.000142], [1.410611, 4.232679, 7.983638], [4.232383, 4.232254, 0.000125], [0.000107, 0.000127, 1.995947], [2.821317, 2.821619, 1.994509], [1.409553, 1.409779, 3.992021], [4.233325, 1.409717, 3.991757], [1.409575, 4.233581, 3.992023], [4.233347, 4.233518, 3.991758], [5.642793, 0.000171, 5.987832], [2.821582, 2.821679, 5.98927], [-0.0, 0.0, -0.0], [2.8215, 2.8215, -0.0], [-5e-05, 0.000149, 3.99189], [2.82145, 2.821649, 3.99189], [2.821449, 9.7e-05, 1.999372], [-1.7e-05, 2.821611, 1.999412], [2.82145, 0.000201, 5.984407], [-8.4e-05, 2.821687, 5.984367]]}}], "superlattice": {"thicknesses_A": {"AgNbO₃": 21.4, "KTa₀.₇₅Nb₀.₂₅O₃": 25.9}, "atoms_held": [1, 3, 6, 8, 11, 14, 17, 20, 23, 26, 29, 31, 34, 36, 39, 42, 45, 48, 51, 53, 56, 59, 63, 66, 70, 73, 76, 79, 82, 85, 89, 92, 95, 98, 102, 105, 108, 111, 115, 118], "structure_before_relaxing_A": {"symbols": ["O", "O", "O", "O", "O", "O", "O", "O", "O", "O", "O", "O", "O", "O", "O", "O", "O", "O", "O", "O", "O", "O", "O", "O", "O", "O", "O", "O", "O", "O", "O", "O", "O", "Nb", "Nb", "Nb", "Nb", "Nb", "Nb", "Nb", "Nb", "Nb", "Nb", "Nb", "Ag", "Ag", "Ag", "Ag", "Ag", "Ag", "Ag", "Ag", "Ag", "Ag", "Ag", "O", "O", "O", "O", "O", "O", "O", "O", "O", "O", "O", "O", "O", "O", "O", "O", "O", "O", "O", "O", "O", "O", "O", "O", "O", "O", "O", "O", "O", "O", "O", "O", "O", "O", "O", "O", "O", "O", "O", "Ta", "Ta", "Ta", "Ta", "Ta", "Ta", "Ta", "Ta", "Ta", "Ta", "Nb", "Nb", "Nb", "K", "K", "K", "K", "K", "K", "K", "K", "K", "K", "K", "K", "K"], "cell": [[5.643, 0.0, 0.0], [0.0, 5.643, 0.0], [-0.000325, 0.000968, 47.329194]], "positions": [[1.409493, 1.412809, 47.060861], [1.409818, 1.41184, 7.506907], [1.409818, 1.41184, 15.282148], [4.231318, 1.40966, 8.043574], [4.231318, 1.40966, 15.818815], [1.411357, 4.234308, 47.060861], [1.411682, 4.23334, 7.506907], [1.411682, 4.23334, 15.282148], [4.233182, 4.23116, 8.043574], [4.233182, 4.23116, 15.818815], [0.391017, 0.000421, 1.94381], [0.391017, 0.000421, 9.719051], [0.391017, 0.000421, 17.494292], [2.430483, 2.821921, 1.94381], [2.430483, 2.821921, 9.719051], [2.430483, 2.821921, 17.494292], [1.409818, 1.41184, 4.155954], [1.409818, 1.41184, 11.931195], [1.409818, 1.41184, 19.706436], [4.231318, 1.40966, 3.619287], [4.231318, 1.40966, 11.394528], [4.231318, 1.40966, 19.169769], [1.411682, 4.23334, 4.155954], [1.411682, 4.23334, 11.931195], [1.411682, 4.23334, 19.706436], [4.233182, 4.23116, 3.619287], [4.233182, 4.23116, 11.394528], [4.233182, 4.23116, 19.169769], [5.251983, 5.642579, 5.83143], [5.251983, 5.642579, 13.606671], [3.212517, 2.821079, 5.83143], [3.212517, 2.821079, 13.606671], [3.212517, 2.821079, 21.381912], [-0.0, -0.0, 0.0], [-0.0, 5.643, 7.775241], [-0.0, 5.643, 15.550482], [2.8215, 2.8215, 7.775241], [2.8215, 2.8215, 15.550482], [-0.0, 5.643, 3.88762], [-0.0, 5.643, 11.662861], [-0.0, 5.643, 19.438102], [2.8215, 2.8215, 3.88762], [2.8215, 2.8215, 11.662861], [2.8215, 2.8215, 19.438102], [2.842979, 5.641288, 1.94381], [2.842979, 5.641288, 9.719051], [2.842979, 5.641288, 17.494292], [5.621521, 2.819788, 1.94381], [5.621521, 2.819788, 9.719051], [5.621521, 2.819788, 17.494292], [2.800021, 0.001712, 5.83143], [2.800021, 0.001712, 13.606671], [0.021479, 2.823212, 5.83143], [0.021479, 2.823212, 13.606671], [0.021479, 2.823212, 21.381912], [1.410592, 1.410821, 23.377733], [1.410492, 1.411119, 31.361512], [1.410392, 1.411417, 39.345291], [4.232264, 1.410694, 23.377999], [4.232164, 1.410992, 31.361778], [4.232064, 1.41129, 39.345557], [4.232289, 1.410619, 0.000142], [1.410686, 4.232456, 23.377716], [1.410586, 4.232754, 31.361495], [1.410486, 4.233052, 39.345274], [4.232358, 4.232329, 23.377982], [4.232258, 4.232627, 31.361761], [4.232158, 4.232925, 39.34554], [4.232383, 4.232254, 0.000125], [8.2e-05, 5.643202, 25.373804], [-1.8e-05, 5.6435, 33.357583], [-0.000118, 5.643798, 41.341362], [2.821292, 2.821694, 25.372366], [2.821192, 2.821992, 33.356145], [2.821092, 2.82229, 41.339924], [1.409528, 1.409854, 27.369878], [1.409428, 1.410152, 35.353657], [1.409328, 1.41045, 43.337436], [4.2333, 1.409792, 27.369614], [4.2332, 1.41009, 35.353393], [4.2331, 1.410388, 43.337172], [1.40955, 4.233656, 27.36988], [1.40945, 4.233954, 35.353659], [1.40935, 4.234252, 43.337438], [4.233322, 4.233593, 27.369615], [4.233222, 4.233891, 35.353394], [4.233122, 4.234189, 43.337173], [-0.000132, 5.642948, 21.38191], [5.642768, 5.643246, 29.365689], [5.642668, 5.643544, 37.349468], [5.642568, 5.643842, 45.333247], [2.821557, 2.821754, 29.367127], [2.821457, 2.822052, 37.350906], [2.821357, 2.82235, 45.334685], [-2.5e-05, 5.643075, 23.377857], [-0.000125, 5.643373, 31.361636], [-0.000225, 5.643671, 39.345415], [2.821475, 2.821575, 23.377857], [2.821375, 2.821873, 31.361636], [2.821275, 2.822171, 39.345415], [2.8215, 2.8215, -0.0], [-7.5e-05, 5.643224, 27.369747], [-0.000175, 5.643522, 35.353526], [-0.000275, 5.64382, 43.337305], [2.821425, 2.821724, 27.369747], [2.821325, 2.822022, 35.353526], [2.821225, 2.82232, 43.337305], [2.821424, 5.643172, 25.377229], [2.821324, 5.64347, 33.361008], [2.821224, 5.643768, 41.344787], [-4.2e-05, 2.821686, 25.377269], [-0.000142, 2.821984, 33.361048], [-0.000242, 2.822282, 41.344827], [2.821525, 5.642978, 21.378485], [2.821425, 5.643276, 29.362264], [2.821325, 5.643574, 37.346043], [2.821225, 5.643872, 45.329822], [-0.000109, 2.821762, 29.362224], [-0.000209, 2.82206, 37.346003], [-0.000309, 2.822358, 45.329782]]}, "structure_after_relaxing_A": {"symbols": ["O", "O", "O", "O", "O", "O", "O", "O", "O", "O", "O", "O", "O", "O", "O", "O", "O", "O", "O", "O", "O", "O", "O", "O", "O", "O", "O", "O", "O", "O", "O", "O", "O", "Nb", "Nb", "Nb", "Nb", "Nb", "Nb", "Nb", "Nb", "Nb", "Nb", "Nb", "Ag", "Ag", "Ag", "Ag", "Ag", "Ag", "Ag", "Ag", "Ag", "Ag", "Ag", "O", "O", "O", "O", "O", "O", "O", "O", "O", "O", "O", "O", "O", "O", "O", "O", "O", "O", "O", "O", "O", "O", "O", "O", "O", "O", "O", "O", "O", "O", "O", "O", "O", "O", "O", "O", "O", "O", "O", "Ta", "Ta", "Ta", "Ta", "Ta", "Ta", "Ta", "Ta", "Ta", "Ta", "Nb", "Nb", "Nb", "K", "K", "K", "K", "K", "K", "K", "K", "K", "K", "K", "K", "K"], "cell": [[5.643, 0.0, 0.0], [0.0, 5.643, 0.0], [-0.000325, 0.000968, 47.329194]], "positions": [[1.401895, 1.366596, 47.224889], [1.409818, 1.41184, 7.506907], [1.224996, 1.60379, 15.302307], [4.231318, 1.40966, 8.043574], [3.999961, 1.188958, 15.761291], [1.397108, 4.181402, 47.224631], [1.411682, 4.23334, 7.506907], [1.593329, 4.423298, 15.32977], [4.233182, 4.23116, 8.043574], [4.46618, 4.019197, 15.793435], [0.210627, -0.090583, 1.963965], [0.391017, 0.000421, 9.719051], [0.261497, 0.145058, 17.480897], [2.573807, 2.739729, 1.956489], [2.430483, 2.821921, 9.719051], [2.576479, 2.873335, 17.476141], [1.609615, 1.220721, 4.110021], [1.409818, 1.41184, 11.931195], [1.20477, 1.651362, 19.636723], [4.488013, 1.677597, 3.674404], [4.231318, 1.40966, 11.394528], [4.039101, 1.268867, 19.309751], [1.201674, 4.045108, 4.117577], [1.411682, 4.23334, 11.931195], [1.55729, 4.44465, 19.491984], [3.962801, 4.495595, 3.681776], [4.233182, 4.23116, 11.394528], [4.382874, 4.117401, 19.308206], [5.274948, 5.652278, 5.831807], [5.251983, 5.642579, 13.606671], [3.179974, 2.82734, 5.829759], [3.212517, 2.821079, 13.606671], [2.980141, 2.881641, 21.408714], [0.117089, -0.01274, -0.007596], [0.0, 5.643, 7.775241], [0.014651, 5.433139, 15.543127], [2.8215, 2.8215, 7.775241], [2.792679, 2.605188, 15.537597], [0.025631, 5.889281, 3.898849], [0.0, 5.643, 11.662861], [-0.187739, 5.660513, 19.4105], [2.784543, 3.065837, 3.896514], [2.8215, 2.8215, 11.662861], [2.598034, 2.888743, 19.450202], [2.889263, 5.763142, 1.918293], [2.842979, 5.641288, 9.719051], [2.785033, 5.578344, 17.490479], [5.630752, 2.937922, 1.926318], [5.621521, 2.819788, 9.719051], [5.529923, 2.698956, 17.528078], [2.83373, 0.050849, 5.874788], [2.800021, 0.001712, 13.606671], [-0.020606, 2.872651, 5.875487], [0.021479, 2.823212, 13.606671], [-0.123845, 2.834692, 21.432193], [1.402677, 1.450339, 23.338903], [1.410492, 1.411119, 31.361512], [1.412351, 1.401846, 39.342507], [4.22669, 1.435106, 23.420193], [4.232164, 1.410992, 31.361778], [4.233877, 1.403501, 39.346986], [4.221753, 1.366423, 0.075821], [1.408973, 4.263025, 23.358599], [1.410586, 4.232754, 31.361495], [1.412238, 4.225014, 39.342692], [4.224785, 4.269533, 23.445481], [4.232258, 4.232627, 31.361761], [4.233995, 4.223346, 39.346772], [4.212027, 4.191531, 0.07817], [0.03347, 5.671275, 25.380003], [-1.8e-05, 5.6435, 33.357583], [0.001787, 5.626935, 41.339685], [2.80109, 2.838016, 25.373007], [2.821192, 2.821992, 33.356145], [2.809446, 2.805529, 41.339097], [1.427043, 1.425796, 27.382722], [1.409428, 1.410152, 35.353657], [1.391629, 1.386554, 43.35349], [4.24993, 1.426341, 27.36597], [4.2332, 1.41009, 35.353393], [4.214505, 1.386076, 43.317651], [1.427132, 4.248874, 27.378786], [1.40945, 4.233954, 35.353659], [1.39209, 4.208974, 43.352521], [4.249625, 4.249119, 27.36159], [4.233222, 4.233891, 35.353394], [4.213479, 4.209783, 43.317877], [-0.095037, 5.633401, 21.399213], [5.64641, 5.650733, 29.366445], [5.642668, 5.643544, 37.349468], [5.58213, 5.608678, 45.322518], [2.828711, 2.831117, 29.368257], [2.821457, 2.822052, 37.350906], [2.867484, 2.787047, 45.339812], [-0.085274, 5.67287, 23.382353], [-0.000125, 5.643373, 31.361636], [0.012329, 5.636788, 39.345705], [2.746413, 2.85982, 23.384941], [2.821375, 2.821873, 31.361636], [2.833483, 2.815334, 39.345997], [2.897623, 2.810137, 0.005655], [-0.086383, 5.659227, 27.369764], [-0.000175, 5.643522, 35.353526], [0.090172, 5.621213, 43.337395], [2.729017, 2.837099, 27.374562], [2.821325, 2.822022, 35.353526], [2.919949, 2.799806, 43.336186], [2.776353, 5.669141, 25.384174], [2.821324, 5.64347, 33.361008], [2.845375, 5.628417, 41.338472], [-0.046658, 2.844446, 25.378314], [-0.000142, 2.821984, 33.361048], [0.029608, 2.806762, 41.339529], [2.747944, 5.709458, 21.434017], [2.801986, 5.650817, 29.368521], [2.821325, 5.643574, 37.346043], [2.87499, 5.61771, 45.330988], [-0.024237, 2.829697, 29.366893], [-0.000209, 2.82206, 37.346003], [0.040707, 2.796257, 45.325392]]}}, "run_times": ["r²SCAN relaxation of a strained layer in the DFT code, 4 runs (20 atoms): 26 to 52 s each on 16 vCPUs (AMD EPYC, Intel Xeon).", "r²SCAN bands and permittivity of a strained layer in the DFT code, 2 runs (20 atoms): 63 to 71 s each on 16 vCPUs (AMD EPYC).", "r²SCAN, HSE06, dielectric-dependent hybrid and spin–orbit levels of a strained layer in the DFT code, 2 runs (20 atoms): 107 to 128 s each on 16 vCPUs (AMD EPYC).", "r²SCAN relaxation of the superlattice (120 atoms): 327 s on 16 vCPUs (AMD EPYC)."]}